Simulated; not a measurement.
{"formula": "K4Mo3O7(O2)4·2H2O", "space_group": "P-1", "property": "refractive index and optical absorption", "method": {"name": "r²SCAN by independent particles, moved to HSE06's gap, without excitons, local fields, phonons or spin–orbit coupling", "program": "dft", "known_error": "In our tests on 54 crystals with direct gaps over 1.2 eV, it missed the refractive index measured below the gap by 3% on average, while Abbe numbers were about a quarter too high, and absorption near the edge was often only half the measured."}, "notes": ["The onsets share the error of HSE06's gap. In our tests on 35 oxides of early transition metals to which it gave over 4 eV, HSE06's gap was always wider than the measured one, mostly an edge of absorption, by 1.0 eV on average.", "Coordinates of k are in the reciprocal axes of the conventional cell.", "The remaining notes are on the crystal's structure and ground state.", "The gap in r²SCAN is typically 20 to 30% too narrow, by our tests."], "caution": "The crystal's structure or ground state is in some doubt; see the notes after the results.", "values": {"refractive_index_at_long_wavelengths": 1.79, "electronic_permittivity": 3.19, "refractive_index_at_589_nm": 1.82, "refractive_index_at_589_nm_by_polarisation": {"nearly perpendicular to the ac plane": 1.8, "at 9° from a": 1.82, "at 11° from c": 1.85}, "birefringence_at_long_wavelengths": 0.044, "birefringence_at_589_nm": 0.053, "abbe_number": 29, "onset_of_direct_absorption_at_1_per_μm_eV": 4.09, "onset_above_band_gap_eV": 0.05, "onset_of_direct_absorption_at_10_per_μm_eV": 4.25, "direct_absorption_at_589_nm_per_μm": 0, "efficiency_of_an_ideal_solar_cell_0.5_μm_thick_by_direct_absorption_percent": 0.0}, "structure": {"cell": {"a": 8.436, "b": 8.391, "c": 12.172, "alpha": 103.25, "beta": 104.82, "gamma": 102.63}, "sites": [["K", "2i", 0.0674, 0.3042, 0.4155], ["K", "2i", 0.2706, 0.4488, 0.036], ["K", "2i", 0.3326, 0.9871, 0.0893], ["K", "2i", 0.4294, 0.7616, 0.5216], ["Mo", "2i", 0.0835, 0.811, 0.2761], ["Mo", "2i", 0.2675, 0.5833, 0.7695], ["Mo", "2i", 0.3051, 0.1404, 0.7392], ["O", "2i", 0.0222, 0.8101, 0.1067], ["O", "2i", 0.059, 0.0433, 0.6961], ["O", "2i", 0.0821, 0.757, 0.4236], ["O", "2i", 0.0915, 0.6705, 0.1262], ["O", "2i", 0.104, 0.1931, 0.1274], ["O", "2i", 0.1243, 0.6281, 0.3429], ["O", "2i", 0.1699, 0.7215, 0.8408], ["O", "2i", 0.1995, 0.3714, 0.7902], ["O", "2i", 0.2158, 0.57, 0.6185], ["O", "2i", 0.2726, 0.1965, 0.5885], ["O", "2i", 0.2815, 0.956, 0.3269], ["O", "2i", 0.3243, 0.1541, 0.9072], ["O", "2i", 0.3656, 0.9604, 0.7044], ["O", "2i", 0.3612, 0.3914, 0.3519], ["O", "2i", 0.4407, 0.2935, 0.6753], ["O", "2i", 0.4786, 0.2565, 0.896], ["O", "2i", 0.4894, 0.6678, 0.8363], ["H", "2i", -0.0057, 0.7783, 0.8516], ["H", "2i", 0.0658, 0.1733, 0.0416], ["H", "2i", 0.2937, 0.3197, 0.2709], ["H", "2i", 0.4478, 0.4744, 0.3382]], "relaxed_in": "r²SCAN", "starting_structure": "a calculated one from the Materials Project"}, "ground_state": {"method": "r²SCAN", "program": "dft", "energy_above_hull_meV_per_atom": 105, "magnetic_order": "none"}, "notes_on_the_results": {"notes": ["Every transition is moved up by 1.29 eV, which makes the least direct gap 4.04 eV, as in HSE06. That is also its band gap.", "The transition across r²SCAN's least direct gap, at the zone-boundary point k = (0, 0.5, 0), is forbidden or nearly so: its Kane energy 2|p|²/m is under 0.01 eV. The first transition at that point whose mean Kane energy is 1 eV or more lies 2.38 eV higher.", "Some polarisation reaches 1 per μm at 4.08 eV, and at 4.31 eV all of them do, a spread of 0.23 eV. The first polarisation lies at 37° from a and the last at 41° from b, 77° apart.", "Up to 11 eV, the mean ε₂, smoothed by 0.1 eV, has 6 peaks, of which the lowest in energy and the most prominent are 0.94 at 4.5 eV, 5.3 at 7.1 eV, 4.5 at 9.4 eV and 2.6 at 10.7 eV.", "The remaining notes are on the crystal's structure and ground state.", "The crystal's relaxation moved far from the starting structure."]}, "run_times": {"this_property": ["HSE06 single point with band energies (56 atoms, 12 k-points, bands at 4 k-points): 73 s on 32 vCPUs (Intel Xeon).", "r²SCAN single point with independent-particle optics (56 atoms, 36 k-points, 380 bands, k·p interpolation between the k-points): 1.7 min on 16 vCPUs (AMD EPYC).", "r²SCAN single point with independent-particle optics (56 atoms, 36 k-points, 1 k-point for the optics, 117 empty bands): 65 s on 16 vCPUs (AMD EPYC).", "Together these used 83 vCPU-minutes."]}}